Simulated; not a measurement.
{"formula": "Ga3AlN4", "space_group": "Pm", "property": "point defect", "of": {"defect": "Al on Ga's site", "site": ["Ga", "1b", 0.0001, 0.5, 0.4964]}, "method": {"name": "HSE06 supercell at one k-point, with the atoms held where r²SCAN left them after a search in PBEsol, and corrected for its size", "program": "VASP 6.6.1, with our DFT code for the band gap and the permittivities, and pydefect 0.10.1 for the correction", "known_error": "This sort of defect wasn't checked systematically, but donors' levels deeper than 0.1 eV were 0.3 eV from measured ones on average, and anion vacancies' 0.5 eV."}, "notes": ["VASP then ran HSE06 on one of the defect's structures and on the perfect cell, with the atoms held. Those are the states that were stable in r²SCAN or might become so, and the hybrid hasn't tested any other charge. The valence-band top is the perfect cell's highest level, moved by r²SCAN's step from its k-point to the true top, and the gap of 3.7 eV is HSE06's by our DFT code.", "An electron that might trap itself beside it wasn't sought. Only the nearest neighbours are listed, so longer bonds may be left out.", "The remaining notes are on the crystal's structure and ground state.", "The gap in r²SCAN is typically 20 to 30% too narrow, by our tests."], "caution": "Some of these results are doubtful; see the notes after them.", "values": {"host_band_gap_eV": 3.72, "stable_charges": [0], "transition_levels": []}, "structure": {"cell": {"a": 5.139, "b": 3.163, "c": 5.477, "beta": 90.04}, "sites": [["Ga", "1a", 0, 0, 0], ["Ga", "1a", 0.4994, 0, 0.6653], ["Ga", "1b", 0.0001, 0.5, 0.4964], ["Al", "1b", 0.4987, 0.5, 0.1642], ["N", "1a", 0.3819, 0, 0.0055], ["N", "1a", 0.879, 0, 0.6653], ["N", "1b", 0.3798, 0.5, 0.4909], ["N", "1b", 0.8675, 0.5, 0.1642]], "relaxed_in": "r²SCAN", "starting_structure": "a calculated one from the Materials Project"}, "ground_state": {"method": "r²SCAN", "program": "our DFT code", "energy_above_hull_meV_per_atom": 4, "magnetic_order": "none"}, "notes_on_the_results": {"notes": ["Charges from +2 to −2 were calculated, in a supercell of 64 atoms whose images lie 9.8 Å apart. There, at one mean-value k-point, away from Γ, VASP relaxed 16 defect structures with PBEsol, and then, with r²SCAN, the best at each charge that the defect held. A relaxation stops, often at its first step in the second functional, once it is predicted to gain under 4 meV more in the first or 8 meV in the second, and that gain is counted. One that runs out of steps may have up to 50 meV left. The size correction (after Kumagai and Oba) uses a static permittivity of 9.0 to 10.1 by axis. Of three sites it is on the one that is lowest at a charge of 0, by 0.03 and 0.07 eV in PBEsol. Its other charges were started only there, and on another site its levels may differ.", "The defect is neutral at every Fermi level, with no level found in the gap. No positive state was found to be stable in the gap. No negative state was found to be stable in the gap.", "Counting from the valence-band top, the study from r²SCAN's energies, in the same gap, has no level in the gap.", "At a charge of 0, it has 4 N at 1.88 Å, where Ga had 4 N at 1.94 Å.", "HSE06 often makes so wide a gap too narrow, by a few tenths of an eV or, in the widest, by over 2 eV, so levels may lie further from one edge or both than is given, and one just inside the true gap may be missed.", "The remaining notes are on the crystal's structure and ground state.", "An estimate puts this formula's other structure higher. It rests on a stored DFT result in our DFT code's r²SCAN."]}, "run_times": {"this_property": ["Our DFT code, r²SCAN single point (8 atoms, 90 k-points): 5 s on 4 vCPUs (AMD EPYC 9R45).", "Our DFT code, HSE06 single point with band energies (8 atoms, 108 k-points, bands at 1 k-point): 26 s on 16 vCPUs (Intel Xeon).", "Our DFT code, r²SCAN single point with band energies (8 atoms, 216 k-points, bands at 4 k-points): 6 s on 4 vCPUs (AMD EPYC 9R45).", "Our DFT code, r²SCAN DFPT Γ-point phonons, permittivity and Born charges with their ground state (8 atoms, 168 k-points, further k-points of its own for the field's response): 50 s on 4 vCPUs (Intel Xeon Platinum 8488C).", "pydefect, finite-size charge corrections, 15 runs: 2 to 3 s each on 4 vCPUs (Intel Xeon), summing to 35 s.", "Its runs, timed or not, include those on the perfect crystal, and the semilocal search for the defect's structures."]}}